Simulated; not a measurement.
{"formula": "Ti2VAuC", "space_group": "P4/mmm", "property": "altermagnetism and spin splitting", "method": {"name": "r²SCAN", "program": "dft", "known_error": "Its classing of a given order agreed with a second analysis for all 137 antiferromagnets in our tests, so it is as sure as the calculated order and structure."}, "notes": ["The values leave out spin–orbit coupling.", "The remaining notes are on the crystal's structure and ground state.", "r²SCAN can give a metal moments that are too large, or that the real one lacks, and can choose the wrong order."], "structure": {"cell": {"a": 4.186, "c": 3.986}, "sites": [["Ti", "2e", 0, 0.5, 0.5], ["V", "1a", 0, 0, 0], ["Au", "1c", 0.5, 0.5, 0], ["C", "1b", 0, 0, 0.5]], "relaxed_in": "r²SCAN", "starting_structure": "a calculated one from the Alexandria database"}, "values": {"is_altermagnet": false, "largest_spin_moment_within_a_sphere_μB": 1.1}, "ground_state": {"method": "r²SCAN", "program": "dft", "energy_above_hull_meV_per_atom": 0, "magnetic_order": "antiferromagnetic"}, "notes_on_the_results": {"notes": ["In the calculated order, spins are opposed in all of the V–V pairs at 3.99 Å and in half at 4.19 Å. The real crystal's pattern can be another.", "It isn't an altermagnet, since a translation takes one spin's atoms to the other's, which makes the two spins' bands the same at every k-point. None of the orders that were searched is one."]}}